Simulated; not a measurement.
{"material": "amorphous Si₁₇S₈₃", "family": "chalcogenide glasses", "design": {"Ge": 0, "As": 0, "Sb": 0, "Si": 17, "Ga": 0, "chalcogens": {"S": 100}}, "nominal_atomic_percent": {"Si": 17, "S": 83.0}, "method": "A learned potential (a NEP fitted to r²SCAN-D3) cooled 16 melts of about 400 atoms from 1400 K at 0.5 K/ps in LAMMPS. The melts were cooled under 0.1 GPa, which was then released. The densities and neighbours are the potential's, at 300 K, over the 16 that stayed amorphous. The mean coordination counts an atom's neighbours, which lie within 1.18 times the sum of the covalent radii. The neighbours are counted in the same way. The rest are means over small cells, which the potential quenched faster. r²SCAN-D3 in the DFT code relaxed the atoms without spin, in a cell whose volume the potential had set, and HSE06 was run on the result. A gap lies between a cell's highest filled and lowest empty levels at Γ. The gap without tail states leaves about four orbitals per hundred atoms out of each band. The formation energy is from the elements' crystals, with no correction. The quench is many orders of magnitude faster than any real melt's, and the glass has no hydrogen or pores, so a deposited film may be denser or lighter. This composition may crystallise or unmix when it is really melted. In tests r²SCAN-D3 lowered the potential's resting cells by 20 to 75 meV/atom, so the potential's structures are approximate.", "check_against_measurements": {"summary": "This method's density was compared with 44 bulk chalcogenide glasses. It was 5% low on average and 12% low at worst, and a change between any two was off by 4.4% (root mean square). Between like glasses of one series it did no better than keeping the volume of an atom constant. The error follows the composition, for a reason that is unchecked. Ge–As–Se glasses with at most 25% Ge and at least 60% Se were 6 to 10% too light and GeS₂ 12%, while selenides with 33 to 40% Ge were within 2%, glasses with Ga within about 3%, and tellurides 0 to 5% too light. The number density is the same quantity over the known mean mass, so it has the same errors. No deposited film was compared, and nor was any gap, formation energy or coordination number.", "properties": {"density": {"bar": "met", "least_change_taken_as_resolved": "13%"}, "number density": {"bar": "met", "least_change_taken_as_resolved": "13%"}}}, "density_g_per_cm3": {"mean": 1.771, "standard_error": 0.007}, "atoms_per_nm3": {"mean": 33.991, "standard_error": 0.142}, "mean_coordination": {"mean": 2.349, "standard_error": 0.001}, "formation_energy_ev_per_atom": {"mean": -0.29, "standard_error": 0.006}, "r2scan_gap_ev": {"mean": 1.832, "standard_error": 0.355}, "r2scan_gap_without_tail_states_ev": {"mean": 2.683, "standard_error": 0.031}, "hse06_gap_ev": {"mean": 2.506, "standard_error": 0.486}, "hse06_gap_without_tail_states_ev": {"mean": 3.499, "standard_error": 0.038}, "each_glass_density_g_per_cm3": [1.799, 1.762, 1.818, 1.754, 1.747, 1.751, 1.789, 1.783, 1.8, 1.774, 1.737, 1.744, 1.72, 1.794, 1.817, 1.752], "neighbours": {"Si": {"Si": {"number": 0.055, "distance_angstrom": 2.589}, "S": {"number": 4.0, "distance_angstrom": 2.136}}, "S": {"Si": {"number": 0.819, "distance_angstrom": 2.136}, "S": {"number": 1.181, "distance_angstrom": 2.066}}}, "small_cells": {"asked": 6, "relaxed": 6, "with_hse06": 6, "whose_relaxation_ended_early": 0, "with_crystalline_order": 0}, "run_times": ["a learned potential's quench at 0.5 K/ps in LAMMPS, 4 melts to a run, 4 runs (400 atoms): 4,321 to 4,569 s each on 4 vCPUs (Intel Xeon).", "a learned potential's quench of 6 small cells in LAMMPS (81 atoms): 223 s on 4 vCPUs (AMD EPYC).", "r²SCAN-D3 relaxation, 6 runs (78 to 82 atoms): 83 to 1,054 s each on 16 vCPUs (AMD EPYC, Intel Xeon).", "r²SCAN-D3 single point, 6 runs (78 to 82 atoms): 5 to 13 s each on 16 vCPUs (AMD EPYC, Intel Xeon).", "HSE06 single point, 5 runs (78 to 82 atoms): 12 to 29 s each on 16 vCPUs (AMD EPYC, Intel Xeon).", "HSE06 single point (81 atoms): 144 s on 16 vCPUs (AMD EPYC)."]}